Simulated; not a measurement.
{"property": "adsorption energy beyond DFT", "adsorbate": "HCl", "adsorbate_name": "hydrogen chloride", "adsorbate_formula": "HCl", "surface": "TiN(111), with a full layer of O in the places of the next N, and H on one O in three", "series": ["Adsorption of the hydrides of Si, P, S and Cl on TiN(111), with a full layer of O in the places of the next N, and H on one O in three, changing the element", "Adsorption of the hydrogen halides on TiN(111), with a full layer of O in the places of the next N, and H on one O in three, changing the halogen", "Adsorption of chlorinating gases on TiN(111), with a full layer of O in the places of the next N, and H on one O in three, changing the gas", "Adsorption of HCl on the metals, nitrides and oxides that meet in selective deposition, changing the surface", "Adsorption of HCl on TiN(111), changing how the surface is ended"], "definition": "The energy of the slab with one adsorbate, less those of the relaxed clean slab and the free adsorbate, so that a negative one means binding. It has no zero-point, thermal or spin–orbit term.", "slab": "The slab was cut from the bulk crystal, with 7 atomic layers, of which 4 are Ti. The lowest 3 are held at the bulk's places. A held layer of O covers its back. Its cell has 48 Ti, 36 N, 24 O and 4 H, and one adsorbate on one side, which is 1.08 per nm².", "structures": "A value beyond DFT is from single points on r²SCAN+rVV10's lattice and structures, and not at its own minimum. The structure with the adsorbate is the lowest found in which it stays whole, from poses that learned potentials proposed. No atom of it is within bonding distance of the surface. It donates 1 hydrogen bond and accepts 1 hydrogen bond.", "methods": {"RPA": "Exact exchange and the RPA's correlation on PBEsol's orbitals, with PAW, cutoffs of 570 eV for the orbitals and 200 eV for the response, and the DFT code's own corrections for that cutoff and for the mesh. It takes the whole slab, without spin, in a cell 24 Å high, with a shifted 2×2 mesh, and the free adsorbate in a box. The slab has Fermi–Dirac smearing of 0.1 eV.", "the functionals": "Plane-wave PAW DFT, with a dipole correction and Gaussian smearing of 0.2 eV, extrapolated to none. r²SCAN+rVV10 relaxed the slabs at a cutoff of 570 eV with a shifted 2×2 mesh, and their energies are single points with a shifted 3×3 mesh. rev-vdW-DF2 and vdW-DF2 each relaxed the lowest structure and its references again, with no search of its own (so a looser form may be lower in it) and with the slab scaled to its own lattice, at 510 eV (570 for vdW-DF2). The free adsorbate is in a box, at Γ with 0.01 eV of smearing. The DFT code's cutoffs are the middle of a smooth edge, and its single points have its search for lower electronic states. The slab's runs have no spin."}, "known_errors": {"beyond DFT": "This sort of face and adsorbate is unchecked against measurements. In tests of convergence alone, a finer mesh or a higher response cutoff moved the RPA by 0.01 eV (1%) on average.", "the functionals": "This sort of face wasn't checked against measurements. On others r²SCAN+rVV10 mostly bound small adsorbates too strongly, with mean errors of 23% for atoms, radicals and CO on bare metals, 31% for other molecules there and 41% on bare conducting compounds. Against the RPA on its own structures, on Cu, Ru, Mo and TiN, r²SCAN+rVV10 bound molecules more strongly by 0.42 eV on average (44%, in 38 cases), and atoms and radicals by 0.45 eV (12%, in 17). rev-vdW-DF2 did so by 21% and 13%. In 70 random cases, two searches that were at least as thorough as this one differed by over 0.05 eV in five (by up to 1.2 eV, or about 50%), and in a sixth only one of them found a minimum with the molecule whole. So a lower structure is missed in a few per cent or more. In 25 cases, 1.3 to 2 times the area moved the energy by 0.02 eV on average (1%), and 0.19 at most. On ten metallic faces two more held layers moved CO's and O's energies by 0.06 eV on average (2%), and by 0.13 at most."}, "notes": ["The full, ordered layer is an idealised ending."], "adsorption_energy_eV": {"RPA": -0.34, "r²SCAN+rVV10": -0.58, "rev-vdW-DF2": -0.53, "vdW-DF2": -0.44}, "agreement": "All the methods agree on the sign.", "structure": {"about": "In Å, from the slab's nearest atom, with z along the outward normal.", "cell_ang": [[10.347, 0.0, 0.0], [-5.174, 8.961, 0.0], [0.0, 0.0, 27.0]], "adsorbate": ["Cl -0.94 0.54 2.59", "H -0.39 0.23 1.35"], "nearest_atoms_of_the_slab": ["O 0.00 0.00 0.00", "H -2.42 1.39 1.03", "Ti -1.71 -0.07 -1.09", "O -2.57 1.48 0.07", "Ti 0.80 1.50 -1.08", "O 0.00 2.98 -0.04", "O -2.58 -1.50 -0.05", "Ti 0.91 -1.44 -1.06", "H 2.56 1.49 1.04", "H -0.01 -2.98 1.04", "O 2.59 1.49 0.08", "O 0.00 -2.99 0.08", "O 2.59 -1.50 -0.04", "N -0.87 1.49 -2.24"]}, "run_times": ["the RPA on PBEsol's orbitals, in the DFT code, 3 runs (2 to 114 atoms): 21 to 166 s each on one H200."]}